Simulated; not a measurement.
{"formula": "Ce2S3", "space_group": "Pnma", "property": "Bader charges", "method": {"name": "r²SCAN, with Bader's analysis of the density", "program": "our DFT code", "known_error": "In our tests on over 100 crystals, our DFT code's and VASP's mean charges of an element differed by 0.01 e in the median, and by about 0.3 e at most, in perchlorates, where our DFT code's match a calculation with all the electrons."}, "notes": ["A Bader charge is not an oxidation state: in a salt it's usually smaller, and in an alloy it also counts how the atoms share the space.", "Our own script averages the atoms' charges, and gives any maximum of the density on a bond between two like atoms of a non-metal or metalloid to those atoms.", "Electrons between the atoms, as in an electride, count as an atom's unless the density has a maximum there.", "The remaining notes are on the crystal's structure and ground state.", "One compound that might be among its lowest competing phases, Ce₁₅S₂₂ (structure by analogy, space group C2/m, with 37 atoms in its primitive cell), went uncalculated, so the energy above the hull may be too low.", "r²SCAN leaves the 4f electron of trivalent Ce at the Fermi level, which can make an insulator a metal. A partly filled 4f shell has several states in r²SCAN, and a calculation can end in one that is up to 0.1 eV per atom above the lowest.", "r²SCAN can give a metal moments that are too large, or that the real one lacks, and can choose the wrong order."], "caution": "The crystal's structure or ground state is in some doubt; see the notes after the results.", "structure": {"cell": {"a": 7.572, "b": 4.098, "c": 15.665}, "sites": [["Ce", "4c", 0.1375, 0.25, 0.2074], ["Ce", "4c", 0.2631, 0.25, 0.9577], ["S", "4c", 0.0123, 0.25, 0.392], ["S", "4c", 0.1507, 0.25, 0.7803], ["S", "4c", 0.3732, 0.25, 0.5682]], "relaxed_in": "r²SCAN", "starting_structure": "a measured one from the Crystallography Open Database"}, "values": {"mean_charges_e": {"Ce": 1.88, "S": -1.25}, "mean_basin_volumes_Å3": {"Ce": 19.9, "S": 27.2}}, "ground_state": {"method": "r²SCAN", "program": "our DFT code", "energy_above_hull_meV_per_atom": 0, "magnetic_order": "ferromagnetic", "kind_of_order_is_decided_in_this_method": false}, "notes_on_the_results": {"notes": ["The remaining notes are on the crystal's structure and ground state.", "Learned potentials relaxed some other structures of this formula and put them higher, and DFT didn't calculate them, so one may still be lower.", "The magnetic order is undecided, since the lowest states are too close to rank with confidence.", "The ground state's bands, in r²SCAN, touch or overlap only slightly, and that functional can close a real gap."]}, "run_times": {"this_property": ["Our DFT code, r²SCAN single point with Bader charges, with its SCF unconverged (20 atoms, 180 k-points, spin-polarised): 5.1 min on 16 vCPUs (AMD EPYC).", "Our DFT code, r²SCAN single point with Bader charges (20 atoms, 180 k-points, spin-polarised): 24 min on 16 vCPUs (AMD EPYC).", "Together these used 7.8 vCPU-hours."]}}